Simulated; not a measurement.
{"formula": "RbNaMgCl4", "space_group": "P2_1/m", "property": "refractive index and optical absorption", "method": {"name": "r²SCAN+rVV10 by independent particles, moved to HSE06's gap, without excitons, local fields, phonons or spin–orbit coupling", "program": "dft", "known_error": "In our tests on 54 crystals with direct gaps over 1.2 eV, it missed the refractive index measured below the gap by 3% on average, while Abbe numbers were about a quarter too high, and absorption near the edge was often only half the measured."}, "notes": ["The onsets rest on HSE06's gap, which is too narrow in such halides, and leave out excitons, which lower a real edge and so take back part of that error. In our tests on five, that gap lay from 1.5 eV under the measured edge of absorption to 0.3 above it.", "The remaining notes are on the crystal's structure and ground state.", "The gap of a halide in r²SCAN+rVV10 is typically 25 to 35% too narrow, by our tests."], "values": {"refractive_index_at_long_wavelengths": 1.58, "electronic_permittivity": 2.49, "refractive_index_at_589_nm": 1.6, "refractive_index_at_589_nm_by_polarisation": {"along b": 1.59, "along a": 1.6, "perpendicular to the ab plane": 1.6}, "birefringence_at_long_wavelengths": 0.011, "birefringence_at_589_nm": 0.011, "abbe_number": 50, "onset_of_direct_absorption_at_1_per_μm_eV": 6.38, "onset_above_band_gap_eV": 0.11, "onset_of_direct_absorption_at_10_per_μm_eV": 7.31, "direct_absorption_at_589_nm_per_μm": 0, "efficiency_of_an_ideal_solar_cell_0.5_μm_thick_by_direct_absorption_percent": 0.0}, "structure": {"cell": {"a": 6.78, "b": 6.941, "c": 8.651, "beta": 107.24}, "sites": [["Rb", "2e", 0.2562, 0.25, 0.4467], ["Na", "2e", 0.2865, 0.25, 0.9474], ["Mg", "2e", 0.7383, 0.25, 0.8323], ["Cl", "2e", 0.9197, 0.25, 0.6436], ["Cl", "2e", 0.9682, 0.25, 0.0877], ["Cl", "4f", 0.5004, 0.4981, 0.2154]], "relaxed_in": "r²SCAN+rVV10", "starting_structure": "a calculated one from the Alexandria database"}, "ground_state": {"method": "r²SCAN+rVV10", "program": "dft", "energy_above_hull_meV_per_atom": 82, "magnetic_order": "none"}, "notes_on_the_results": {"notes": ["Every transition is moved up by 0.71 eV, which makes the least direct gap 6.29 eV, as in HSE06. That is also its band gap, to within 0.02 eV.", "The transition across r²SCAN+rVV10's least direct gap, at Γ, is allowed: its Kane energy 2|p|²/m is 2.13 eV, as a mean over polarisations.", "Some polarisation reaches 1 per μm at 6.30 eV, and at 6.81 eV all of them do, a spread of 0.51 eV. The first polarisation lies along b and the last perpendicular to the ab plane, 90° apart.", "Up to 13 eV, the mean ε₂, smoothed by 0.1 eV, has peaks of 3.6 at 9.2 eV and 3.8 at 10.6 eV."]}, "run_times": {"this_property": ["HSE06 single point with band energies (14 atoms, 18 k-points, bands at 6 k-points): 15 s on 16 vCPUs (Intel Xeon).", "r²SCAN+rVV10 single point with independent-particle optics (14 atoms, 48 k-points, 24-point k-mesh for the optics, 132 bands, k·p interpolation between the k-points): 2.1 min on 4 vCPUs (Intel Xeon).", "r²SCAN+rVV10 single point with independent-particle optics (14 atoms, 48 k-points, 1 k-point for the optics, 44 empty bands): 51 s on 4 vCPUs (Intel Xeon).", "Together these used 16 vCPU-minutes."]}}